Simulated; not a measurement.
{"formula": "NaCr(CO3)2", "space_group": "R-3", "property": "Bader charges", "method": {"name": "r²SCAN+U (U = 1 eV on Cr), with Bader's analysis of the density", "program": "our DFT code", "known_error": "In our tests on over 100 crystals, our DFT code's and VASP's mean charges of an element differed by 0.01 e in the median, and by about 0.3 e at most, in perchlorates, where our DFT code's match a calculation with all the electrons."}, "notes": ["A Bader charge is not an oxidation state: in a salt it's usually smaller, and in an alloy it also counts how the atoms share the space.", "Our own script averages the atoms' charges, and gives any maximum of the density on a bond between two like atoms of a non-metal or metalloid to those atoms.", "The remaining notes are on the crystal's structure and ground state.", "In our tests on oxides, the gap in r²SCAN with a U missed measured ones by 0.5 eV on average, and was about as often too wide as too narrow.", "r²SCAN+U can choose the wrong magnetic order, or give one to a crystal that really has none."], "caution": "The crystal's structure or ground state is in some doubt; see the notes after the results.", "structure": {"cell": {"a": 4.706, "c": 15.88}, "sites": [["Na", "3a", 0, 0, 0], ["Cr", "3b", 0, 0, 0.5], ["C", "6c", 0, 0, 0.2373], ["O", "18f", 0.034, 0.2881, 0.2389]], "relaxed_in": "r²SCAN+U (U = 1 eV on Cr)", "starting_structure": "a calculated one, made by putting other elements into a structure from the Materials Project or the Crystallography Open Database and relaxing it with the learned potential PET-OMat"}, "values": {"mean_charges_e": {"Na": 0.9, "Cr": 1.97, "C": 2.39, "O": -1.28}, "mean_basin_volumes_Å3": {"Na": 8.1, "Cr": 7.8, "C": 3.0, "O": 13.3}}, "ground_state": {"method": "r²SCAN+U", "program": "our DFT code", "energy_above_hull_meV_per_atom": 0, "magnetic_order": "ferromagnetic", "kind_of_order_is_decided_in_this_method": false}, "notes_on_the_results": {"notes": ["The remaining notes are on the crystal's structure and ground state.", "The magnetic order is undecided, since the lowest states are too close to rank with confidence.", "The gap depends on the order: in r²SCAN+U and on the same k-points, another state, with opposed spins and no net moment, has a gap that is 0.07 eV wider."]}, "run_times": {"this_property": ["Our DFT code, r²SCAN+U single point with Bader charges (10 atoms, 8×8×8 k-mesh, spin-polarised): 10 s on 16 vCPUs (AMD EPYC)."]}}